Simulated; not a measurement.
{"formula": "Co3Ga2Ge", "space_group": "Cmmm", "property": "phonon-limited electrical resistivity", "method": {"name": "Harmonic phonons and their coupling to each spin's electrons by linear response in PBEsol, without spin–orbit coupling, and then the Boltzmann equation with the spins held in the ground state's order, whose result our own script scales to the converged plasma energies", "program": "dft", "known_error": "It leaves out magnons and disorder of the spins, and in our tests it gave 0.24 to 0.79 times the measured resistivities of seven magnets that are ordered at 300 K, and Fe's current a polarisation of 21%, against 77% measured in a film (arXiv:2412.20531)."}, "notes": ["The mesh of phonons stands for a supercell 12 Å wide.", "The resistivity that is given without an axis is the inverse of the conductivity's mean over directions, any mean free path is a mean too, and each plasma energy a root mean square.", "Magnons and disorder of the spins are left out. They add to the resistivity and mix the two spins' currents, the more so the nearer the ordering temperature is, which isn't calculated here.", "A magnet's phonons are interpolated plainly, with no correction from the mesh for the Fermi surface, which can put λ a fifth or more off.", "These numbers are for spins that are held in order, which can itself make directions differ. If the real crystal orders only below 300 K, or not at all, then at 300 K its current isn't polarised, and any disordered moments may scatter more than the phonons do.", "It's in PBEsol since we don't run r²SCAN's linear response on magnets.", "The remaining notes are on the crystal's structure and ground state.", "r²SCAN puts the magnetic metals Cr, Fe and Co too low in energy beside many of their compounds, so one that has been made can seem unstable, most of all where that element is among its competing phases.", "r²SCAN can give a metal moments that are too large, or that the real one lacks, and can choose the wrong order."], "caution": "Some of these results are doubtful; see the notes after them.", "structure": {"cell": {"a": 4.045, "b": 12.151, "c": 2.857}, "sites": [["Co", "2a", 0, 0, 0], ["Co", "4i", 0, 0.3396, 0], ["Ga", "4j", 0, 0.1706, 0.5], ["Ge", "2c", 0.5, 0, 0.5]], "relaxed_in": "r²SCAN", "starting_structure": "a calculated one from the Alexandria database"}, "values": {"resistivity_300K_microohm_cm": 11, "resistivity_by_axis_300K_microohm_cm": {"a": 11, "b": 12, "c": 11}, "current_weighted_mean_free_path_300K_nm": 19, "size_of_the_currents_spin_polarisation_percent": null, "carriers_by_spin": {"majority": {"plasma_energy_eV": 4.1, "states_at_fermi_level_per_eV_per_atom": 0.3, "electron_phonon_coupling_lambda": 0.48, "transport_electron_phonon_coupling": 0.52}, "minority": {"plasma_energy_eV": 2.6, "states_at_fermi_level_per_eV_per_atom": 0.11, "electron_phonon_coupling_lambda": 0.13, "transport_electron_phonon_coupling": 0.16}}}, "ground_state": {"method": "r²SCAN", "program": "dft", "energy_above_hull_meV_per_atom": 56, "magnetic_order": "ferromagnetic"}, "notes_on_the_results": {"notes": ["The values aren't for the structure given, but for the one to which it relaxes again in PBEsol, where its volume is 0.9% smaller. The moments within its atoms' spheres are 31% below the ground state's, and its net moment is 1.48 μB per formula unit, against the ground state's 1.93.", "The current is shared between the spins by Ziman's formula, as if only phonons scattered, and no collision flipped a spin. Its polarisation is then −11%. It isn't settled on the Fermi surface's mesh, so it isn't among the values.", "Any mean free path isn't scaled to the converged plasma energies, and its convergence wasn't checked. With an eighth of the points on the mesh for the Fermi surface, the resistivity differs by up to 14%. For any spin that carries much of the current, the full mesh's density of states is within 3% of the converged one. The phonons' own mesh wasn't refined. At q = (0, 0, 0.5), q = (0, 1, 0), q = (0.5, 0.5, 0) and q = (0.5, 0.5, 0.5) in the reciprocal axes of the cell that is given, where a distortion would double the primitive cell, the phonons are merely interpolated, so an instability there could be missed."]}, "run_times": {"this_property": ["PBEsol single point, 2 runs (6 atoms, spin-polarised): 6 s (120 k-points) and 22 s (1,152 k-points) on 4 vCPUs (Intel Xeon).", "PBEsol relaxation (6 atoms, 486 k-points, spin-polarised, 6 steps): 34 s on 4 vCPUs (Intel Xeon).", "PBEsol DFPT electron–phonon coupling with its ground state and Boltzmann resistivity (6 atoms, 486 k-points, 18-point q-mesh, 9,216-point fine k- and q-mesh, spin-polarised): 39 min on 60 vCPUs (Intel Xeon).", "Together these used 39 vCPU-hours."]}}